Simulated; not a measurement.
{"formula": "ScZrCuGa", "space_group": "F-43m", "property": "orbital make-up of the electronic states", "method": {"name": "r²SCAN, with Löwdin's projections of the states", "program": "our DFT code", "known_error": "In our tests on 61 crystals, our DFT code and VASP agreed within 0.05 eV on a centre and 1 point on a share nine times in ten, but another choice of orbitals often changes a share by 10 to 60% of itself, and typically moves a centre by 0.1 eV, or by 0.3 for an early metal's d and 0.7 for a metal's p."}, "notes": ["Our DFT code projects the states on free atoms' orbitals, made orthogonal by Löwdin's method, and our own script averages over energy, so counts and shares are approximate.", "A shell's centre is the mean energy of the middle 80% of its filled states, over all its element's atoms, and its marks are the means around their 10% and 90% points. Its count includes its share of the bonds, so a formally empty shell has one too.", "Energies are from the Fermi level, and states are counted down to −12 eV, or −17 for Sc 3d, Zr 4d, Ga 4s and Ga 4p. A shell may have gaps between its marks, so its centre is a mean and needn't be a level. Weight in a distant band can pull a mark far out, and the centre too.", "Densities of states are of both spins, and are converged to about 5%, except beside narrow peaks and in dips. Those at the Fermi level are averaged over about 0.1 eV, so beside a steep edge they take in its tail.", "The rest of the states lies in shells that aren't named, such as most elements' outer s, or in no orbital, as between the atoms. Most metals' empty p shells aren't projected on, so their neighbours' counts and shares take in part of that weight.", "The d shell of Sc is wide enough to take in part of the neighbours' states, so its weight in the filled states and at the Fermi level can be too high.", "The remaining notes are on the crystal's structure and ground state.", "r²SCAN can give a metal moments that are too large, or that the real one lacks, and can choose the wrong order."], "values": {"filled_shells": {"Sc 3d": {"electrons_per_atom": 1.9, "centre_eV": -1.82, "lower_mark_eV": -4.8, "upper_mark_eV": -0.3}, "Zr 4d": {"electrons_per_atom": 3.2, "centre_eV": -2.02, "lower_mark_eV": -4.9, "upper_mark_eV": -0.4}, "Cu 3d": {"electrons_per_atom": 9.7, "centre_eV": -3.23, "lower_mark_eV": -3.6, "upper_mark_eV": -2.4}, "Ga 4s": {"electrons_per_atom": 1.2, "centre_eV": -6.79, "lower_mark_eV": -7.8, "upper_mark_eV": -3.6}, "Ga 4p": {"electrons_per_atom": 2.7, "centre_eV": -2.37, "lower_mark_eV": -4.6, "upper_mark_eV": -0.7}}, "states_at_the_fermi_level_per_eV_per_atom": 0.44, "mean_states_per_eV_per_atom_in_ranges_from_the_fermi_level": {"−1.5 to 0 eV": 0.66, "−0.3 to 0 eV": 0.48, "0 to 0.3 eV": 0.53, "0 to 1.5 eV": 0.74}, "shares_at_the_fermi_level_percent": {"Zr 4d": 40, "Sc 3d": 36, "Ga 4p": 8, "Cu 3d": 6, "the rest": 10}, "states_at_the_fermi_level_per_eV_per_atom_of_its_element": {"Sc 3d": 0.62, "Zr 4d": 0.71, "Cu 3d": 0.1, "Ga 4s": 0.005, "Ga 4p": 0.15}}, "structure": {"cell": {"a": 6.6}, "sites": [["Sc", "4a", 0, 0, 0], ["Zr", "4b", 0.5, 0.5, 0.5], ["Cu", "4c", 0.25, 0.25, 0.25], ["Ga", "4d", 0.75, 0.75, 0.75]], "relaxed_in": "r²SCAN", "starting_structure": "a calculated one from the Alexandria database"}, "ground_state": {"method": "r²SCAN", "program": "our DFT code", "energy_above_hull_meV_per_atom": 87, "magnetic_order": "ferromagnetic"}, "notes_on_the_results": {"notes": ["Within 1.5 eV of the Fermi level the density of states, per eV and atom and averaged over about 0.1 eV, is highest (1.00) at +1.20 eV. Within 1.5 eV of the Fermi level it is lowest (0.41) at +0.05 eV."]}, "run_times": {"this_property": ["Our DFT code, r²SCAN single point with density of states (4 atoms, 9×9×9 k-mesh, 17×17×17 k-mesh for the density of states, spin-polarised): 54 s on 4 vCPUs (Intel Xeon)."]}}